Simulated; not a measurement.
{"formula": "TlBiMn2O6", "space_group": "R3", "property": "Bader charges", "method": {"name": "r²SCAN+U (U = 1.7 eV on Mn), with Bader's analysis of the density", "program": "our DFT code", "known_error": "In our tests on over 100 crystals, our DFT code's and VASP's mean charges of an element differed by 0.01 e in the median, and by about 0.3 e at most, in perchlorates, where our DFT code's match a calculation with all the electrons."}, "notes": ["Sites are numbered by element in the order of the structure's list, and are given only where an element's atoms differ by 0.05 e or more.", "A Bader charge is not an oxidation state: in a salt it's usually smaller, and in an alloy it also counts how the atoms share the space.", "Our own script averages the atoms' charges, and gives any maximum of the density on a bond between two like atoms of a non-metal or metalloid to those atoms.", "The values leave out spin–orbit coupling.", "The remaining notes are on the crystal's structure and ground state.", "In our tests on oxides of divalent Mn or Ni, the gap in r²SCAN with a U was mostly too narrow, by up to 1.8 eV.", "r²SCAN+U can choose the wrong magnetic order, or give one to a crystal that really has none."], "structure": {"cell": {"a": 5.496, "c": 13.771}, "sites": [["Tl", "3a", 0, 0, 0], ["Bi", "3a", 0, 0, 0.4997], ["Mn", "3a", 0, 0, 0.2252], ["Mn", "3a", 0, 0, 0.7256], ["O", "9b", 0.0772, 0.3647, 0.2993], ["O", "9b", 0.0872, 0.757, 0.7986]], "relaxed_in": "r²SCAN+U (U = 1.7 eV on Mn)", "starting_structure": "a calculated one from the Alexandria database"}, "values": {"mean_charges_e": {"Tl": 1.57, "Bi": 1.96, "Mn": 1.8, "O": -1.19}, "charges_of_unlike_sites_e": {"Mn1": 1.67, "Mn2": 1.92}, "mean_basin_volumes_Å3": {"Tl": 16.0, "Bi": 17.1, "Mn": 7.9, "O": 11.9}}, "ground_state": {"method": "r²SCAN+U", "program": "our DFT code", "energy_above_hull_meV_per_atom": 83, "magnetic_order": "ferromagnetic"}, "run_times": {"this_property": ["Our DFT code, r²SCAN+U single point with Bader charges (10 atoms, 7×7×7 k-mesh, spin-polarised): 85 s on 4 vCPUs (Intel Xeon)."]}}